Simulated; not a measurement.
{"material": "amorphous SiO₂/largely crystalline HfO₂ with an oxide layer of 75% Ho and 25% Nb", "family": "dipole layers between amorphous silica and largely crystalline hafnia", "design": {"dopant": "Nb", "codopant": "Ho", "share": 75}, "added_cations_1e14_per_cm2": {"Ho": 5.44, "Nb": 1.81}, "method": "Learned potentials made this structure. NEP89 quenched the two films, and PET-MAD relaxed them, and then, with every mass set to 25 u, melted the middle of the stack at 5000 K, held it at 3200 K for 4.5 ps, cooled it to 1400 K in 9 ps and then to 100 K, and relaxed it. r²SCAN in our DFT code at 500 eV (PAW, Γ point, dipole correction) then relaxed it for up to 12 steps, towards 0.12 eV/Å. Atoms tagged 0 stayed where the potentials put them, and those tagged 2 moved as one body. The undoped stacks' and crystalline oxides' values were calculated beforehand in our DFT code, with the same PAW files. A threshold shift is the vacuum step of a blank, which is the same stack with a layer of HfO₂, less this stack's. The learned potential is poor for open 4f shells, so it melted Y in place of Ho, and only the DFT relaxation tells the two apart. There Ho is trivalent, with its 4f electrons held in the core, so their levels are left out of the gap.", "check_against_measurements": "This method missed its check: for six elements, differences between mean shifts were 0.32 V off, where 0.25 was allowed and predicting no change gives 0.44. That supports a large change's direction, and not its size. The other quantities are unchecked. No measured shift was compared for Ho. No measured shift was compared for Nb.", "limits": "There is no silicon channel, gate metal or fixed charge, and the layer was put at the interface by hand. The potentials have no explicit long-range electrostatics. PET-MAD's energies favour large dipoles more than r²SCAN's do, so it probably exaggerates differences between layers. The slab's free faces can set its gap. The melt's height is fixed by an assumed volume for each oxide, which the added thickness mostly repeats.", "note": "This is one small glass. Its step scatters from glass to glass by 0.6 to 1.2 V, depending on the layer, so only the mean of many is a prediction. A state's shares are as our DFT code divides it among the atoms, and another division would give other shares.", "caution": "Some of these results are doubtful; see the notes after them.", "zero_of_the_shifts": "The blank only adds HfO₂ to HfO₂, which should shift nothing, yet its vacuum step lies 0.26 ± 0.05 V from that of the stack with no layer, for an unknown cause. So the zero of these shifts is unsure by about that much, and those from the blank were mostly more negative than the measured ones.", "threshold_shift_of_all_cells_V": {"mean": -0.393, "standard_error": 0.077, "cells": 127, "mean_from_the_stack_with_no_layer": -0.137}, "r2SCAN": {"vacuum_step_hafnia_less_silica_eV": -0.306, "slab_gap_eV": 4.17, "highest_filled_state_shares": {"O": 0.95, "Si": 0.03, "Hf": 0.0, "Ho": 0.02, "Nb": 0.0}, "lowest_empty_state_shares": {"O": 0.57, "Si": 0.16, "Hf": 0.01, "Ho": 0.17, "Nb": 0.1}, "threshold_shift_V": -1.516, "largest_force_left_eV_per_angstrom": 0.063, "dopants": {"Ho": {"effective_coordination_number": 4.73, "oxygen_bond_angstrom": 2.196, "share_of_its_oxygens_on_Si": 0.4, "share_of_its_oxygens_on_Hf": 0.48}, "Nb": {"effective_coordination_number": 4.2, "oxygen_bond_angstrom": 1.872, "share_of_its_oxygens_on_Si": 0.11, "share_of_its_oxygens_on_Hf": 0.44}}, "Si_O_Si_bridges": 43, "oxygens_on_one_Si": 10, "O_O_bonds": 0}, "structure_from_the_learned_potentials": {"cell_angstrom": [10.5, 10.5, 29.0], "elements": "O O Si O O O O O O Si Si Si Si O O Si O Si O O O Si Si O O Si O O Si O O O O Si O Si Si O O Si O O O O O O O O Si O O O Si O O O O Si Si Si Si O Si Si O O O O O Si O O Hf O O Hf O Hf Hf O O O Hf Hf O O Hf O Hf O Hf O O O Hf O Hf O O O O O Hf O O O O O O O O O O O O O O O O Hf O O Hf Hf O O O Hf O O Hf Hf O O O Hf O O Hf Hf O Hf Hf Hf O O O O Ho O O O O O O Ho O Ho Ho Nb Nb O O Ho Ho O", "tags": "1100100101001000111011101110101010011110011010010110010101100001001110102121212121212111222222121111122122221112111121111112112222112222122121221111111111111111111111", "positions_angstrom": [[2.014, 4.311, 11.817], [4.164, 8.748, 9.604], [0.344, 5.976, 6.013], [9.718, 9.804, 5.202], [4.98, 2.826, 10.485], [4.152, 6.838, 7.7], [7.251, 0.693, 5.086], [9.445, 4.356, 11.35], [0.529, 8.757, 7.32], [6.594, 9.358, 10.906], [0.458, 9.596, 8.692], [3.5, 6.407, 6.273], [5.203, 5.467, 13.598], [6.832, 5.11, 6.563], [0.654, 3.058, 7.745], [5.507, 4.121, 6.432], [6.856, 10.306, 9.593], [8.88, 9.308, 13.167], [8.452, 5.468, 9.065], [6.113, 8.684, 7.706], [1.737, 2.412, 9.973], [4.816, 4.119, 9.457], [9.702, 5.431, 10.148], [4.323, 5.068, 5.816], [7.719, 9.516, 12.046], [10.374, 8.483, 10.758], [4.994, 5.398, 18.246], [5.189, 3.599, 7.94], [0.449, 2.114, 9.022], [5.562, 2.706, 5.56], [7.636, 6.062, 11.857], [8.28, 10.356, 7.289], [3.114, 0.492, 12.356], [6.818, 10.139, 7.972], [4.544, 0.043, 5.17], [1.928, 4.102, 10.263], [5.922, 2.851, 11.852], [6.467, 7.837, 10.43], [5.217, 9.936, 11.61], [5.759, 1.071, 5.723], [3.595, 9.379, 7.32], [5.081, 6.551, 12.335], [5.729, 5.336, 10.003], [9.48, 6.137, 6.943], [5.706, 4.145, 12.728], [8.721, 3.647, 7.293], [3.735, 7.748, 5.311], [9.584, 9.183, 9.508], [0.486, 8.895, 5.686], [9.558, 2.222, 9.81], [10.14, 6.903, 10.732], [1.92, 6.02, 6.491], [4.563, 8.34, 8.124], [7.427, 2.652, 11.313], [1.916, 9.595, 5.241], [3.249, 4.516, 9.436], [0.292, 7.362, 5.117], [6.234, 6.4, 11.18], [4.616, 0.32, 12.888], [8.717, 0.44, 5.818], [3.476, 9.358, 5.692], [0.119, 4.393, 5.534], [10.071, 3.192, 6.528], [9.03, 2.774, 11.271], [9.642, 1.796, 5.816], [0.574, 0.648, 8.316], [10.232, 9.104, 12.216], [1.36, 9.115, 10.025], [5.517, 1.653, 12.846], [8.234, 5.179, 7.43], [8.755, 8.062, 14.188], [5.866, 0.78, 7.319], [6.69, 5.85, 22.387], [10.282, 8.351, 19.735], [4.941, 6.964, 22.096], [6.665, 6.746, 18.656], [6.688, 4.478, 23.859], [4.951, 4.096, 19.811], [1.442, 3.187, 23.487], [4.98, 2.604, 18.35], [3.192, 4.478, 23.858], [6.709, 0.296, 20.224], [8.441, 8.437, 23.483], [3.222, 1.566, 18.53], [1.443, 9.692, 21.901], [1.46, 0.08, 18.115], [8.478, 4.126, 19.783], [1.175, 2.334, 14.527], [3.19, 5.85, 22.385], [3.19, 9.728, 23.859], [10.191, 0.604, 22.383], [10.191, 4.48, 23.86], [3.191, 2.037, 23.914], [6.691, 7.287, 23.912], [1.397, 9.53, 19.822], [1.442, 4.442, 21.904], [9.696, 2.084, 14.438], [9.13, 3.889, 14.525], [4.735, 10.223, 14.362], [8.444, 0.13, 18.242], [8.254, 5.418, 18.242], [8.439, 4.442, 21.904], [8.441, 3.186, 23.487], [2.956, 8.262, 19.621], [10.191, 2.039, 23.911], [3.19, 7.286, 23.91], [4.941, 1.715, 22.097], [10.191, 7.29, 23.911], [10.161, 5.522, 20.256], [10.064, 1.061, 16.34], [3.778, 5.168, 14.268], [8.439, 9.692, 21.899], [10.201, 0.375, 20.194], [1.496, 2.636, 18.136], [5.126, 0.05, 18.219], [3.234, 0.294, 20.186], [8.44, 6.966, 22.096], [3.248, 5.573, 20.231], [6.659, 5.562, 20.286], [6.767, 1.592, 18.591], [5.008, 7.892, 18.294], [10.248, 3.046, 19.912], [10.187, 1.558, 18.427], [6.69, 0.601, 22.387], [3.57, 1.026, 16.522], [6.737, 3.036, 20.07], [10.19, 9.73, 23.853], [1.442, 8.437, 23.483], [4.94, 9.688, 21.902], [1.442, 1.718, 22.096], [8.416, 9.35, 19.785], [1.447, 4.186, 19.745], [4.942, 4.44, 21.902], [6.692, 2.037, 23.913], [6.691, 9.728, 23.858], [4.941, 8.434, 23.486], [2.73, 7.304, 16.561], [8.44, 1.718, 22.096], [3.19, 0.601, 22.388], [3.356, 6.628, 18.408], [1.44, 6.967, 22.095], [4.935, 9.302, 19.779], [10.19, 5.852, 22.388], [4.942, 3.186, 23.485], [8.928, 0.061, 14.196], [3.162, 3.055, 20.006], [6.686, 8.238, 20.132], [6.657, 1.308, 16.385], [1.674, 0.576, 15.721], [1.517, 5.581, 18.255], [6.416, 5.839, 14.578], [8.465, 2.672, 18.242], [9.725, 1.957, 12.435], [1.613, 9.211, 14.61], [8.203, 8.03, 18.13], [1.891, 4.352, 13.878], [0.646, 4.876, 9.57], [3.264, 10.475, 10.338], [8.394, 5.836, 13.825], [1.315, 7.61, 15.418], [5.376, 0.051, 16.169], [0.729, 6.151, 14.403], [6.462, 9.097, 16.173], [8.616, 9.477, 16.243], [10.04, 6.675, 18.354], [10.424, 8.056, 16.586]]}, "structure_after_r2SCAN": {"cell_angstrom": [10.5, 10.5, 29.0], "elements": "O O Si O O O O O O Si Si Si Si O O Si O Si O O O Si Si O O Si O O Si O O O O Si O Si Si O O Si O O O O O O O O Si O O O Si O O O O Si Si Si Si O Si Si O O O O O Si O O Hf O O Hf O Hf Hf O O O Hf Hf O O Hf O Hf O Hf O O O Hf O Hf O O O O O Hf O O O O O O O O O O O O O O O O Hf O O Hf Hf O O O Hf O O Hf Hf O O O Hf O O Hf Hf O Hf Hf Hf O O O O Ho O O O O O O Ho O Ho Ho Nb Nb O O Ho Ho O", "tags": "1100100101001000111011101110101010011110011010010110010101100001001110102121212121212111222222121111122122221112111121111112112222112222122121221111111111111111111111", "positions_angstrom": [[2.036, 4.337, 11.787], [4.149, 8.753, 9.595], [0.344, 5.976, 6.013], [9.718, 9.804, 5.202], [4.964, 2.842, 10.486], [4.152, 6.838, 7.7], [7.251, 0.693, 5.086], [9.437, 4.345, 11.35], [0.529, 8.757, 7.32], [6.578, 9.349, 10.882], [0.458, 9.596, 8.692], [3.5, 6.407, 6.273], [5.247, 5.422, 13.585], [6.832, 5.11, 6.563], [0.654, 3.058, 7.745], [5.507, 4.121, 6.432], [6.871, 10.303, 9.585], [8.866, 9.286, 13.134], [8.451, 5.469, 9.062], [6.113, 8.684, 7.706], [1.747, 2.424, 9.96], [4.808, 4.123, 9.45], [9.69, 5.427, 10.155], [4.323, 5.068, 5.816], [7.686, 9.493, 12.036], [10.374, 8.475, 10.744], [5.186, 5.246, 18.093], [5.189, 3.599, 7.94], [0.459, 2.113, 9.02], [5.562, 2.706, 5.56], [7.655, 6.077, 11.813], [8.28, 10.356, 7.289], [3.145, 0.531, 12.35], [6.818, 10.139, 7.972], [4.544, 0.043, 5.17], [1.928, 4.112, 10.241], [5.948, 2.833, 11.82], [6.439, 7.829, 10.409], [5.196, 9.943, 11.55], [5.759, 1.071, 5.723], [3.595, 9.379, 7.32], [5.09, 6.508, 12.326], [5.726, 5.336, 9.986], [9.48, 6.137, 6.943], [5.807, 4.124, 12.715], [8.721, 3.647, 7.293], [3.735, 7.748, 5.311], [9.584, 9.162, 9.487], [0.486, 8.895, 5.686], [9.57, 2.217, 9.798], [10.151, 6.895, 10.734], [1.92, 6.02, 6.491], [4.563, 8.34, 8.124], [7.433, 2.63, 11.237], [1.916, 9.595, 5.241], [3.241, 4.522, 9.397], [0.292, 7.362, 5.117], [6.235, 6.393, 11.163], [4.651, 0.309, 12.858], [8.717, 0.44, 5.818], [3.476, 9.358, 5.692], [0.119, 4.393, 5.534], [10.071, 3.192, 6.528], [9.035, 2.757, 11.257], [9.642, 1.796, 5.816], [0.574, 0.648, 8.316], [10.218, 9.13, 12.179], [1.361, 9.114, 10.024], [5.567, 1.63, 12.816], [8.234, 5.179, 7.43], [8.791, 8.01, 14.12], [5.866, 0.78, 7.319], [6.89, 5.654, 22.243], [10.483, 8.187, 19.559], [5.142, 6.768, 21.952], [6.854, 6.591, 18.509], [6.889, 4.282, 23.715], [5.142, 3.945, 19.664], [1.643, 2.991, 23.343], [5.173, 2.452, 18.234], [3.392, 4.282, 23.714], [6.885, 0.108, 20.077], [8.642, 8.241, 23.339], [3.406, 1.423, 18.411], [1.644, 9.496, 21.756], [1.648, -0.041, 17.976], [8.674, 3.979, 19.64], [1.225, 2.309, 14.464], [3.39, 5.654, 22.24], [3.391, 9.532, 23.715], [10.391, 0.408, 22.239], [10.391, 4.284, 23.716], [3.392, 1.841, 23.77], [6.892, 7.091, 23.768], [1.594, 9.373, 19.678], [1.643, 4.246, 21.759], [9.752, 2.047, 14.426], [9.209, 3.871, 14.5], [4.816, 10.123, 14.277], [8.639, -0.011, 18.137], [8.461, 5.28, 18.099], [8.64, 4.246, 21.76], [8.642, 2.99, 23.342], [3.135, 8.1, 19.458], [10.392, 1.843, 23.767], [3.39, 7.09, 23.765], [5.142, 1.519, 21.952], [10.392, 7.094, 23.767], [10.359, 5.365, 20.093], [10.214, 0.949, 16.239], [3.834, 5.063, 14.244], [8.64, 9.496, 21.755], [10.403, 0.199, 20.065], [1.675, 2.506, 17.986], [5.285, -0.089, 18.081], [3.428, 0.12, 20.049], [8.641, 6.77, 21.951], [3.445, 5.412, 20.071], [6.857, 5.39, 20.133], [6.959, 1.447, 18.475], [5.203, 7.746, 18.156], [10.446, 2.883, 19.794], [10.379, 1.411, 18.33], [6.891, 0.405, 22.242], [3.738, 0.956, 16.395], [6.935, 2.873, 19.941], [10.391, 9.534, 23.708], [1.642, 8.241, 23.339], [5.141, 9.492, 21.758], [1.643, 1.522, 21.952], [8.61, 9.171, 19.647], [1.637, 4.04, 19.591], [5.142, 4.244, 21.757], [6.892, 1.841, 23.768], [6.892, 9.532, 23.714], [5.142, 8.238, 23.341], [2.895, 7.244, 16.435], [8.641, 1.522, 21.951], [3.391, 0.405, 22.243], [3.546, 6.483, 18.246], [1.641, 6.771, 21.95], [5.128, 9.139, 19.638], [10.39, 5.656, 22.243], [5.142, 2.99, 23.341], [8.92, 0.035, 14.157], [3.343, 2.896, 19.869], [6.884, 8.058, 19.992], [6.846, 1.203, 16.267], [1.822, 0.558, 15.612], [1.705, 5.442, 18.098], [6.466, 5.826, 14.545], [8.659, 2.528, 18.119], [9.723, 1.934, 12.416], [1.734, 9.212, 14.508], [8.386, 7.888, 17.972], [1.924, 4.316, 13.845], [0.63, 4.87, 9.563], [3.234, 10.459, 10.358], [8.414, 5.799, 13.775], [1.48, 7.59, 15.302], [5.543, -0.035, 16.06], [0.856, 6.153, 14.285], [6.624, 9.011, 16.051], [8.775, 9.388, 16.166], [10.234, 6.528, 18.198], [10.586, 7.979, 16.47]]}, "notes_on_the_results": {"known_limit": "Where our DFT code holds a lanthanide's 4f shell in the core, it uses pslibrary's PAW files with an added f projector. That projector was set by agreement with VASP, so a repeat in VASP isn't wholly independent. "}, "run_times": ["melt and quench of 2 cells with the learned potential PET-MAD, 64 runs (166 atoms): 2,017 to 4,886 s each on 4 vCPUs (AMD EPYC, Intel Xeon).", "r²SCAN relaxation in our DFT code, 128 runs (166 atoms): 128 to 1,450 s each on 16 vCPUs (AMD EPYC, Intel Xeon).", "HSE06 single point in our DFT code, 4 runs (166 atoms): 413 to 630 s each on 16 vCPUs (AMD EPYC)."]}